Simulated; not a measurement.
{"formula": "CaAg2TiS4", "space_group": "I-42m", "property": "infrared spectrum", "method": {"name": "r²SCAN, from the harmonic vibrations at Γ and the Born charges", "program": "dft", "known_error": "In our tests of r²SCAN on 200 measured infrared and Raman lines of 41 crystals, half of the frequencies were within 1.6% and nine in ten within 7%, soft ones worst, but no intensity was compared with a measurement."}, "notes": ["By symmetry, the optical modes are 2A1 + 2B1, seen in Raman spectra alone; 4B2 + 6E, seen in both Raman and infrared spectra; and A2, seen in neither.", "Only a few kinds of bond are examined in naming a mode's motion, so it may also stretch others.", "The lines are at their harmonic, transverse frequencies. Stability away from Γ wasn't calculated. Intensities are areas, averaged over directions and for a mole of the formula as it's written. A relative one has the largest as 100, and is null where symmetry forbids the line. Brackets give the direction of the field that is absorbed. Only the main shares of the kinetic energy are given.", "The remaining notes are on the crystal's structure and ground state.", "r²SCAN puts Cu's and Ag's filled d levels too high, so such a compound's gap is typically 0.6 to 1.1 eV too narrow, and can close."], "values": {"infrared_active_lines": 10, "strongest_line_cm-1": 411, "its_intensity_km_per_mol": 1430, "total_intensity_km_per_mol": 3343, "highest_polar_longitudinal_frequency_cm-1": 450, "lines": [{"frequency_cm-1": 31, "symmetry": "B1", "relative_intensity": null, "raman_active": true, "kinetic_energy": "Ag 93%"}, {"frequency_cm-1": 41, "symmetry": "E (⊥ c)", "relative_intensity": 0, "raman_active": true, "kinetic_energy": "Ag 37%, S 33%, Ca 26%"}, {"frequency_cm-1": 68, "symmetry": "E (⊥ c)", "relative_intensity": 0, "raman_active": true, "kinetic_energy": "Ag 79%"}, {"frequency_cm-1": 90, "symmetry": "B2 (∥ c)", "relative_intensity": 2, "raman_active": true, "kinetic_energy": "Ca 65%, S 19%"}, {"frequency_cm-1": 111, "symmetry": "B2 (∥ c)", "relative_intensity": 6, "raman_active": true, "kinetic_energy": "Ag 40%, S 35%, Ti 25%"}, {"frequency_cm-1": 160, "symmetry": "E (⊥ c)", "relative_intensity": 10, "raman_active": true, "kinetic_energy": "S 46%, Ag 22%, Ti 19%"}, {"frequency_cm-1": 223, "symmetry": "E (⊥ c)", "relative_intensity": 11, "raman_active": true, "kinetic_energy": "S 84%"}, {"frequency_cm-1": 225, "symmetry": "A1", "relative_intensity": null, "raman_active": true, "kinetic_energy": "S 100%"}, {"frequency_cm-1": 228, "symmetry": "A2", "relative_intensity": null, "raman_active": false, "kinetic_energy": "S 100%"}, {"frequency_cm-1": 237, "symmetry": "B2 (∥ c)", "relative_intensity": 7, "raman_active": true, "kinetic_energy": "S 68%, Ca 26%"}, {"frequency_cm-1": 240, "symmetry": "B1", "relative_intensity": null, "raman_active": true, "kinetic_energy": "S 93%"}, {"frequency_cm-1": 245, "symmetry": "E (⊥ c)", "relative_intensity": 32, "raman_active": true, "kinetic_energy": "Ca 51%, S 47%"}, {"frequency_cm-1": 376, "symmetry": "A1", "relative_intensity": null, "raman_active": true, "kinetic_energy": "S 100%", "motion": "stretches Ti–S"}, {"frequency_cm-1": 404, "symmetry": "B2 (∥ c)", "relative_intensity": 66, "raman_active": true, "kinetic_energy": "Ti 52%, S 48%", "motion": "stretches Ti–S"}, {"frequency_cm-1": 411, "symmetry": "E (⊥ c)", "relative_intensity": 100, "raman_active": true, "kinetic_energy": "S 50%, Ti 50%", "motion": "stretches Ti–S"}]}, "structure": {"cell": {"a": 6.052, "c": 10.598}, "sites": [["Ag", "4d", 0, 0.5, 0.25], ["Ca", "2a", 0, 0, 0], ["Ti", "2b", 0, 0, 0.5], ["S", "8i", 0.218, 0.218, 0.3775]], "relaxed_in": "r²SCAN", "starting_structure": "a calculated one from the Alexandria database"}, "ground_state": {"method": "r²SCAN", "program": "dft", "energy_above_hull_meV_per_atom": 69, "magnetic_order": "none"}, "notes_on_the_results": {"notes": ["The Born charges, as means over directions and each element's atoms, are 0.95 for Ag, 2.58 for Ca, 3.55 for Ti and −2.01 for S. A line's dipole needn't follow from the mean Born charges, since their principal values run from 1.91 to 2.92 for Ca and from −3.70 to −1.05 for S."]}, "run_times": {"this_property": ["r²SCAN DFPT Γ-point phonons, permittivity and Born charges with their ground state (8 atoms, 75 k-points, further k-points of its own for the field's response): 30 s on 16 vCPUs (Intel Xeon)."]}}